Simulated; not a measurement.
{"formula": "BiVO4", "space_group": "I4_1/a", "property": "point defect", "of": {"defect": "Pb on Bi's site"}, "method": {"name": "r²SCAN supercell at one k-point, searched from several starting structures in PBEsol, relaxed in VASP, given its energies by single points in our DFT code, corrected for its size, and set against HSE06's band edges", "program": "VASP 6.6.1 for the supercells' structures, with our DFT code for their energies, our DFT code for the band edges and the permittivity, and pydefect 0.10.1 for the correction", "known_error": "Twenty-four acceptors' levels were 0.26 eV from measured ones on average, and mostly too deep; formation energies were 0.5 eV off for Schottky and Frenkel pairs, nearly all in halides, and a like calculation of neutral oxygen vacancies was 0.8 eV off. All those tests but the oxygen vacancies' had VASP's energies for the supercells, and not our DFT code's. The cells weren't relaxed again in our DFT code, which would usually change the energies only slightly. A capture's relaxation and emission peak are more sensitive to that."}, "notes": ["Charges from +1 to −1 were calculated, in a supercell of 60 atoms whose images lie 10.0 Å apart. There, at one mean-value k-point, away from Γ, VASP relaxed seven defect structures with PBEsol, and then, with r²SCAN, the best at each charge that the defect held. A relaxation stops, often at its first step in the second functional, once it is predicted to gain under 4 meV more in the first or 8 meV in the second, and that gain is counted. One that runs out of steps may have up to 50 meV left. The size correction (after Kumagai and Oba) uses a static permittivity of 67 to 90 by axis.", "Spin–orbit coupling is left out, and could move a level in the 6p shell of Pb by half an eV or more, though hardly one in its 6s shell.", "Only the nearest neighbours are listed, so longer bonds may be left out. In such a compound of Bi and V, HSE06's gap may be too wide as well as too narrow, and the levels' depths err with it. The edges' error also passes into the formation energies of charged states, and of those with a shallow or localised carrier.", "The remaining notes are on the crystal's structure and ground state.", "With spin–orbit coupling a gap in r²SCAN is usually too narrow, so it needn't be nearer the real one than the gap without."], "values": {"host_band_gap_eV": 3.29, "stable_charges": [1, -1], "transition_levels": [{"charges": "+1/-1", "above_valence_band_eV": 0.89, "below_conduction_band_eV": 2.4}], "formation_energy_with_fermi_level_at_valence_band_top_eV": {"+1": 0.16, "0": 1.19, "-1": 1.94}, "formation_energy_with_fermi_level_in_mid_gap_eV": 0.29, "growth_for_these_energies": {"favours_the_defect": "most", "chemical_potentials_from_elements_at_0_K_eV": {"Pb": -2.3, "Bi": -2.38}, "in_equilibrium_with": ["O₂ gas at 1000 K and 1 bar", "solid Pb₂V₂O₇ from the Materials Project"]}, "capture_of_a_carrier": {"charge_before": 0, "captures": "electron", "zero_phonon_line_eV": 2.54, "relaxation_energy_eV": 0.57, "mean_phonon_energy_meV": 66, "huang_rhys_factor": null, "classical_barrier_to_nonradiative_capture_eV": null, "emission_peak_if_radiative_eV": 1.97, "emission_width_at_300_K_eV": 0.49}}, "structure": {"origin_choice": 2, "cell": {"a": 5.121, "c": 11.621}, "sites": [["Bi", "4a", 0, 0.25, 0.125], ["V", "4b", 0, 0.25, 0.625], ["O", "16f", 0.1391, 0.0011, 0.7037]], "relaxed_in": "r²SCAN", "starting_structure": "a measured one from the Crystallography Open Database"}, "ground_state": {"method": "r²SCAN", "program": "our DFT code", "energy_above_hull_meV_per_atom": 0, "magnetic_order": "none"}, "notes_on_the_results": {"notes": ["Aligned by the mean electrostatic potential, HSE06's valence-band top lies 0.46 eV below r²SCAN's, and its conduction-band bottom 0.42 eV above r²SCAN's, whose gap is 2.41 eV with the supercell's settings. These values leave out spin–orbit coupling, which narrows the ground state's gap by 0.14 eV. Unless it is said below, a deep level stays put while those edges move, so its depth changes by that edge's shift.", "The formation energies and levels are from single points in our DFT code with r²SCAN, at the same k-point, on the structures that VASP relaxed: the perfect cell's and the defect's at charges of +1, 0 and −1. The elements' energies are our DFT code's too, as the chemical potentials are. The structures, the spins, the orbitals that decide which states count and the relaxation that follows a capture are VASP's. So are r²SCAN's own gap and band edges above, and the energy by which the perfect crystal traps a carrier, which therefore compares only roughly with the energies here.", "The level (+1/−1) takes more than one electron at once (negative U), and there the charge 0 lies 0.14 eV higher.", "At a charge of −1, it has 8 O at 2.55 Å, where Bi had 8 O at 2.43 to 2.47 Å. At a charge of +1, it has 8 O at 2.31 to 2.41 Å, where Bi had 8 O at 2.43 to 2.47 Å.", "At a charge of 0 the defect can capture an electron from the conduction-band bottom, which frees 2.54 eV. The atoms then move, by 1.4 amu^½ Å in mass-weighted distance, and give 0.57 eV to phonons, so the emission peaks at 1.97 eV. Of that relaxation, 0.26 eV is the correction for the cell's size, mostly for the ions' polarisation beyond it. The motion and its forces are only those within the cell. By the forces that set off that motion, the phonons' mean energy is 66 meV. That makes the band 0.45 eV wide at half its height in the cold, and 0.49 eV at 300 K. The classical barrier to capture and the Huang–Rhys factor are too sensitive to the small forces that were left on the initial structure to be given. Any error in HSE06's gap passes into these energies. This capture is at the level (0/−1), 0.75 eV above the valence-band top and 2.54 eV below the conduction-band bottom. That isn't among the levels above, since the state at a charge of 0 misses being stable by 0.14 eV where it comes nearest. In that state, with one unpaired electron, it has 8 O at 2.44 to 2.50 Å, where Bi had 8 O at 2.43 to 2.47 Å. Stiff modes rule the phonons' mean energy, so a Huang–Rhys factor made from it would be a lower bound. The electron is taken from its band's edge, though by this method it first traps itself in this crystal, by 0.42 eV, which would lower the zero-phonon line by as much. In our tests in GaN, this method's emission peaks were 0.15 to 0.9 eV too low.", "O₂ is taken as no richer than at 1000 K and 1 bar, and all else is at 0 K. With the Fermi level less than 1.35 eV below the conduction-band bottom its energy is below zero, so it would form until it had pushed the Fermi level back.", "The remaining notes are on the crystal's structure and ground state.", "The crystal's relaxation began in space group C2/c with 12 atoms in the primitive cell, and ended within 0.03 Å of the higher symmetry of space group I4_1/a.", "Without spin–orbit coupling, a wide gap in r²SCAN of an oxide of Bi is typically within about 10% of the measured edge of absorption."]}, "run_times": {"this_property": ["Our DFT code, r²SCAN single point, 5 runs: from 6 s (12 atoms, 75 k-points) to 55 s (60 atoms, 1 k-point) on 4 vCPUs, summing to 2.2 min.", "Our DFT code, HSE06 single point with band energies (12 atoms, 75 k-points, bands at 5 k-points): 73 s on 16 vCPUs (AMD EPYC).", "Our DFT code, r²SCAN single point with band energies (12 atoms, 128 k-points, bands at 4 k-points): 7 s on 4 vCPUs (AMD EPYC).", "Our DFT code, r²SCAN DFPT Γ-point phonons, permittivity and Born charges with their ground state (12 atoms, 128 k-points, further k-points of its own for the field's response): 29 s on 16 vCPUs (AMD EPYC).", "Our DFT code, r²SCAN DFPT Γ-point phonons with their ground state (12 atoms, 432 k-points): 52 s on 16 vCPUs (Intel Xeon).", "pydefect, finite-size charge corrections, 8 runs: 2 s each on 4 vCPUs (Intel Xeon), summing to 16 s.", "Its runs, timed or not, include those on the perfect crystal, and any on an element, but not those behind its hull of competing phases."]}}